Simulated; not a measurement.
{"title": "Selective deposition: the packing of a layer of ethanedithiol [1,2-ethanedithiol] on bare Ru(0001)", "series": [{"series": "Selective deposition: a layer of ethanedithiol [1,2-ethanedithiol] on each surface", "what_changes": "the surface"}, {"series": "Selective deposition: a layer of each inhibitor on bare Ru(0001)", "what_changes": "the inhibitor"}], "layer": "a layer of C₂H₅S₂ from ethanedithiol, held by S–Ru bonds", "equation": "ethanedithiol → C₂H₅S₂* + ½ H₂", "notation": "A star marks what is bound to the surface.", "method": {"slab": "The slab was cut from the bulk crystal, with 4 atomic layers. The lowest 2 are held at the bulk's places. Its pattern was then repeated in a wider cell. For this record DFT relaxed all but the 50 held atoms of the slab's 100 (Ru₁₀₀), in a periodic cell of 13.49 by 13.49 Å at 120° (1.57 nm²) that is 25 Å high.", "dft": "Plane-wave PAW DFT, with a cutoff of 510 eV (around which the plane waves fade out), a 2×2 mesh of k-points shifted from Γ by 0.5 and 0.5 of a step, Gaussian smearing of 0.2 eV and a dipole correction. Each gas is one molecule in a box, at the same cutoff. Structures were converged on r²SCAN+rVV10's own forces, nearly always to 0.04 eV/Å, and to 0.1 unless a doubt says otherwise, by our optimiser, in which a learned potential only chooses the next point. Each energy is then a single point with a search for lower electronic states, magnetic ones included. The values in optB88-vdW, rev-vdW-DF2 and RPBE are such single points on r²SCAN+rVV10's structures, and not those methods' own minima or saddles. RPBE has no dispersion term, so can put a state that dispersion binds, as it does a large adsorbed molecule, far too high.", "form": "Its form is the product of a first reaction on the clean face: scission of its S–H bond. Our rule on r²SCAN+rVV10's rates picked it as the likeliest to last, of the forms that were calculated. The hydrogen that it leaves on the face is taken to go as H₂, with no barrier calculated. The fragment may well go on to lose more, which this layer leaves out.", "search": "Molecules were added one at a time, from 597 starts in all, which the potential PET-MAD (PET-MAD-S 1.6, learned from r²SCAN without spin), with D3(BJ) added, relaxed and ranked. The molecules could change their sites, and evenly spaced starts were tried too. The best were also annealed from 450 K with a second learned potential. At each listed coverage DFT took a few steps from the best few of each search, and relaxed the lowest. A lower packing may exist."}, "known_errors": ["This method's transition states missed our check against measurements: r²SCAN+rVV10 put 18 of 19, mostly of small molecules on silicon and metals, lower against the gas than experiments do, and was off by 0.38 eV on average (76% of their mean size, or 3.7 decades in a rate at 250 °C), and rev-vdW-DF2 by 0.30 eV (59%). A second check judged r²SCAN+rVV10's mean errors by pass marks that we fixed beforehand. Its measurements are mostly of small molecules, and its desorptions mostly of weakly bound ones, near 200 K. The 55 free-energy barriers to desorption from metals were 22% off, mostly too high, which passes, but is no better than guessing one value for all (rev-vdW-DF2 was 30% off, mostly too low, and misses). Without Au and Ag r²SCAN+rVV10's error is 32%, which would miss. The 31 on bare oxides and graphite were 18% off, which passes (rev-vdW-DF2 was 29% off, and misses). The 20 prefactors of desorption were 1.5 decades off, mostly too high, which only just passes, but is no better than guessing one value for all. The 16 free-energy barriers to a first reaction on metals were 26% off, mostly too low, which misses (rev-vdW-DF2 was 26% off, mostly too low, and misses). The 14 free-energy barriers to a layer's decomposition on metals were 51% off, mostly too high, which misses, and is no better than guessing one value for all (rev-vdW-DF2 was 50% off, and misses). The worst was four times too high, in a perfect layer that left its fragments no free site, and 3 more layers gave no value. The 10 chances that a precursor reacts at a collision were 4.2 decades off, too high in 8, which misses, and is no better than guessing one value for all (rev-vdW-DF2 was 4.0 decades off, too high in 8, and misses). About half of those references are our estimates from the dose that saturates a face, whereas the calculation is for its best site. The 12 chances that H₂ or CH₄ reacts at a collision with a metal were 1.6 decades off, too high in 12, which passes (rev-vdW-DF2 was 1.0 decades off, too high in 10, and passes). The 43 full layers' densities were 27% off, which misses. On metals the outcome was right for 42 of 43 molecules that react on heating, and 18 of 27 that leave whole, which misses. Another 5 of its slowest cases hadn't ended. No rate was checked for a precursor of Mo, Ru or Hf, on a native oxide, or for any precursor on a layer.", "Of 30 random early layers that were searched again, twice as hard and from another seed, 28 (nine on conductors) were compared in r²SCAN+rVV10, as the other two had since been given another form. The full layer's count changed in 10 (36%), by one molecule in seven and by two in three, so its density is rough. At the same coverage the mean energy of adding moved by 0.05 eV on average (4% of its mean size), either way. The first molecule's moved by over 0.1 eV in five, and by 0.69 eV (32%) at most.", "Every molecule takes one form, that of the first on the clean face, and counts only if it lies about as close to the face as that. Later reactions, such as further bonds to the face or cross-links, are left out, as are the barriers to adding each molecule. The cell holds a whole number of molecules, so the density comes in steps of 0.63 per nm². A real layer has disorder and gaps that so small a cell can't show.", "Energies are electronic ones, extrapolated to no smearing, with no zero-point, thermal or entropy terms and no spin–orbit coupling. They hold for this slab and coverage, and the slab's size wasn't varied for this case.", "These are calculated steps on ideal slabs, and no forecast of whether or where a film grows, even where the methods agree. A rule that we built on such steps called 22 of 50 published cases of selective deposition rightly (44%), where always saying “no selectivity” gets 25."], "coverages": {"about": "An energy of adding is the equation's, for each molecule that was added since the row before, and is negative where that is favourable. Heights are those of each molecule's top atom above the clean face's four highest heavy atoms. The hidden share and the widest opening (a circle's diameter) are of the molecules' van der Waals spheres, seen from straight above. The spacing is the mean distance to the nearest molecule's foot. Charges are Bader's, for each molecule's largest fragment. All but the energies are r²SCAN+rVV10's.", "in_order": [{"molecules": 0, "per_nm2": 0.0, "dipole_e_Å": 0.04, "work_function_eV": 5.14}, {"molecules": 1, "per_nm2": 0.6, "energy_of_adding_eV": {"r²SCAN+rVV10": -3.82, "rev-vdW-DF2": -3.45, "optB88-vdW": -3.25, "RPBE": -2.01}, "bonds_to_the_face": {"S–Ru": {"for_each_molecule": 5.0, "mean_Å": 2.32}}, "heights_Å": [4.2], "spacing_Å": 13.5, "hidden_share": 0.17, "widest_opening_Å": 9.6, "charge_e": -0.33, "dipole_e_Å": 0.89, "work_function_eV": 4.16}, {"molecules": 2, "per_nm2": 1.3, "bonds_to_the_face": {"S–Ru": {"for_each_molecule": 5.0, "mean_Å": 2.34}}, "heights_Å": [4.2, 4.2], "spacing_Å": 6.4, "hidden_share": 0.35, "widest_opening_Å": 8.8, "charge_e": -0.39, "dipole_e_Å": 1.49, "work_function_eV": 3.45}, {"molecules": 3, "per_nm2": 1.9, "bonds_to_the_face": {"S–Ru": {"for_each_molecule": 5.0, "mean_Å": 2.33}}, "heights_Å": [4.2, 4.2, 4.2], "spacing_Å": 4.7, "hidden_share": 0.51, "widest_opening_Å": 6.6, "charge_e": -0.46, "dipole_e_Å": 1.92, "work_function_eV": 2.94}, {"molecules": 4, "per_nm2": 2.5, "bonds_to_the_face": {"S–Ru": {"for_each_molecule": 5.0, "mean_Å": 2.34}}, "heights_Å": [4.2, 4.2, 4.2, 4.2], "spacing_Å": 5.0, "hidden_share": 0.69, "widest_opening_Å": 3.3, "charge_e": -0.5, "dipole_e_Å": 2.27, "work_function_eV": 2.52}, {"molecules": 5, "per_nm2": 3.2, "is": "the full layer", "bonds_to_the_face": {"S–Ru": {"for_each_molecule": 4.8, "mean_Å": 2.37}}, "heights_Å": [4.0, 4.2, 4.2, 4.2, 4.4], "spacing_Å": 4.9, "hidden_share": 0.84, "widest_opening_Å": 1.9, "charge_e": -0.5, "dipole_e_Å": 2.35, "work_function_eV": 2.4}, {"molecules": 6, "per_nm2": 3.8, "is": "one more than the full layer", "bonds_to_the_face": {"S–Ru": {"for_each_molecule": 4.2, "mean_Å": 2.37}}, "heights_Å": [4.2, 4.2, 4.4, 4.4, 4.4, 6.1], "spacing_Å": 4.2, "hidden_share": 0.94, "widest_opening_Å": 1.2, "charge_e": -0.45, "dipole_e_Å": 2.19, "work_function_eV": 2.58}]}, "full_layer": {"criterion": "By our own criterion the layer is full once further molecules would each gain over 2.0 eV less than the first, on average. That is, roughly and within bounds of our own, how much more weakly a molecule could bind and still be taken up and stay at 200 °C.", "molecules": 5, "per_nm2": 3.2, "count_by_each_method_among_the_listed_coverages": {"r²SCAN+rVV10": 5, "rev-vdW-DF2": 6, "optB88-vdW": 6, "RPBE": 6}}, "values": [{"quantity": "the energy of adding the first molecule", "eV": {"r²SCAN+rVV10": -3.82, "rev-vdW-DF2": -3.45, "optB88-vdW": -3.25, "RPBE": -2.01}, "agreement": "The slab's 3 methods with dispersion agree on the sign, and span 0.57 eV, or 15% of r²SCAN+rVV10's value. RPBE, without dispersion, has the same sign as r²SCAN+rVV10."}, {"quantity": "the mean energy of adding a molecule, up to the full layer", "eV": {"r²SCAN+rVV10": -3.44, "rev-vdW-DF2": -3.1, "optB88-vdW": -2.94, "RPBE": -1.51}, "agreement": "The slab's 3 methods with dispersion agree on the sign, and span 0.50 eV, or 15% of r²SCAN+rVV10's value. RPBE, without dispersion, has the same sign as r²SCAN+rVV10."}], "notes": ["On a 3×3 mesh of k-points, r²SCAN+rVV10 moves the first molecule's energy by +0.05 eV (1%).", "On a 3×3 mesh of k-points, r²SCAN+rVV10 moves the full layer's mean energy by +0.03 eV (1%)."], "structure": {"about": "The full layer as r²SCAN+rVV10 relaxed it, in Å, without the hydrogens on carbon. The vacuum lies along +z.", "cell_in_the_plane": [[13.49, 0.0], [-6.74, 11.68]], "molecules": ["S 9.39 -1.57 14.22; C 9.26 -0.29 15.57; C 10.50 0.55 15.69; S 10.83 1.47 14.08; H 9.33 -2.65 15.07", "S 6.96 5.15 14.71; C 6.02 6.39 15.73; C 6.69 7.74 15.75; S 6.75 8.48 14.04; H 6.10 4.15 15.02", "S 2.28 -0.29 14.22; C 3.27 0.39 15.68; C 4.76 0.35 15.53; S 5.39 1.40 14.12; H 1.33 -0.84 15.06", "S -2.61 5.44 14.22; C -2.36 6.69 15.58; C -2.43 8.11 15.07; S -0.86 8.80 14.31; H -2.56 4.38 15.09", "S 1.24 3.17 14.23; C 1.08 4.48 15.55; C 2.33 5.31 15.68; S 2.72 6.16 14.06; H 1.06 2.14 15.11"], "atoms_of_the_face_that_they_are_bonded_to": "Ru 12.15 0.77 12.32; Ru 9.44 0.81 12.33; Ru 6.75 0.78 12.32; Ru 4.08 0.79 12.31; Ru 1.36 0.75 12.33; Ru 10.78 3.12 12.29; Ru 5.41 3.12 12.31; Ru 2.68 3.12 12.32; Ru 0.01 3.14 12.31; Ru 9.46 5.46 12.36; Ru 6.75 5.42 12.37; Ru 4.06 5.44 12.32; Ru 1.36 5.47 12.31; Ru -1.34 5.45 12.32; Ru 8.10 7.78 12.31; Ru 5.41 7.79 12.30; Ru 2.70 7.79 12.29; Ru -0.05 7.79 12.32; Ru 6.73 10.14 12.32; Ru 4.03 10.12 12.32; Ru 1.36 10.13 12.32; Ru -1.34 10.06 12.32; Ru -4.02 10.13 12.31"}, "run_times": ["search for a layer's packing with the learned potential PET-MAD and D3(BJ), 10 runs (109 to 190 atoms): 364 to 756 s each on 32 vCPUs (AMD EPYC, Intel Xeon).", "r²SCAN+rVV10 relaxation, with the learned potential PET-MAD choosing the steps, 3 runs (100 to 136 atoms): 84 to 411 s each on 16 vCPUs (AMD EPYC, Intel Xeon).", "r²SCAN+rVV10 single point, with a search for lower electronic states, 13 runs (100 to 190 atoms): 1,199 to 4,626 s each on 16 vCPUs (AMD EPYC, Intel Xeon).", "anneals by molecular dynamics, and relaxations with a learned potential, and not DFT, 10 runs (109 to 190 atoms): 45 to 166 s each on one shared H100.", "r²SCAN+rVV10 start of a relaxation, with the learned potential PET-MAD choosing the steps, 50 runs (109 to 190 atoms): 135 to 1,586 s each on 16 vCPUs (AMD EPYC, Intel Xeon).", "r²SCAN+rVV10 relaxation of a molecule in the DFT code, with the learned potential PET-MAD choosing the steps, 2 runs (2 to 10 atoms): 13 to 46 s each on 8 vCPUs (AMD EPYC, Intel Xeon).", "r²SCAN+rVV10 single point of a molecule in the DFT code, with a search for lower electronic states, 2 runs (2 to 10 atoms): 14 to 30 s each on 8 vCPUs (AMD EPYC, Intel Xeon).", "search for a layer's weakest molecule with the learned potential PET-MAD and D3(BJ) (145 atoms): 55 s on 16 vCPUs (AMD EPYC).", "rev-vdW-DF2 single point, with a search for lower electronic states, 8 runs (100 to 154 atoms): 384 to 2,299 s each on 16 vCPUs (AMD EPYC, Intel Xeon).", "optB88-vdW single point, with a search for lower electronic states, 8 runs (100 to 154 atoms): 578 to 2,565 s each on 16 vCPUs (AMD EPYC, Intel Xeon).", "RPBE single point, with a search for lower electronic states, 8 runs (100 to 154 atoms): 387 to 1,313 s each on 16 vCPUs (AMD EPYC, Intel Xeon).", "rev-vdW-DF2 single point of a molecule in the DFT code, with a search for lower electronic states, 2 runs (2 to 10 atoms): 14 to 63 s each on 8 vCPUs (AMD EPYC, Intel Xeon).", "optB88-vdW single point of a molecule in the DFT code, with a search for lower electronic states, 2 runs (2 to 10 atoms): 14 to 63 s each on 8 vCPUs (AMD EPYC, Intel Xeon).", "RPBE single point of a molecule in the DFT code, with a search for lower electronic states, 2 runs (2 to 10 atoms): 7 to 31 s each on 8 vCPUs (AMD EPYC, Intel Xeon).", "r²SCAN+rVV10 single point, with a search for lower electronic states, 3 runs (100 to 145 atoms): 806 to 1,396 s each on 32 vCPUs (AMD EPYC, Intel Xeon)."]}